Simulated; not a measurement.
{"subject": "A step of wet etching: the Si–O bond of SiF₃–OSi(OH)₃, attacked in water by H₂PO₄⁻, with 3 further water molecules", "context": "The cluster is a free molecule that stands for one site of SiO₂, with no lattice to hold it. The etchant is met in hot phosphoric acid. Clusters and etchants are crossed systematically, so this needn't be a workable etch, and one step's rate isn't a film's etch rate.", "cluster_smiles": "O[Si](O)(O)[O:2][Si:1](F)(F)F", "etchant_smiles": "[O-:3]P(O)(O)=O", "numbered_atoms": "1 is the centre, 2 leaves it, and 3 or an atom like it attacks. Protons on N, O, S and halogens are free to move, so the names are of the starting forms.", "total_charge": -1, "method": {"search": "A learned potential (OrbMol-v2), with a correction for the solvent that we fitted to DFT, searched at random for the complexes, intermediates and saddles, with protons passing directly or by way of the other molecules. It kept only paths on which the named etchant breaks the named bond, though a water may bind the centre too, and which leave the cluster's other bonds whole. So an attack by another of the molecules, on another bond or on a capping group may be faster. Most of that search ran on a quicker network that we taught to copy the potential, which then refined the lowest. All structures are closed shells, so no path by way of radicals, or of the solid's own electrons and holes, was searched.", "structures_and_vibrations": "B3LYP-D4 in PySCF, in a C-PCM continuum of water with SMD's radii (but at least 2 Å for metals), then converged the lowest candidates, followed each saddle downhill to both its ends by relaxations in short steps, and gave the vibrations, by differences of its forces. Its basis is def2-SVP on H to F, and def2-TZVP on heavier atoms without the main groups' f functions, with diffuse functions on N, chalcogens and halogens. Every structure, vibration and energy here is from DFT or beyond. ", "energies": "Final energies are single points by PySCF, in the def2-TZVPD basis with density fitting, in SMD's continuum of water at 25 °C, with SMD18's radii for Br and I and at least 2 Å for each metal. Elements past Kr have def2's scalar-relativistic core potentials, and there is no other relativity, no spin–orbit coupling and no counterpoise correction. The second continuum is C-PCM, with 1.2 times the van der Waals radii (1.32 Å for H, and at least 2.4 Å for metals) and no surface tensions. The values in a vacuum are on the same structures. There most ions with two or more negative charges don't bind their last electrons, which only the basis holds in. CCSD(T) is a composite estimate of its basis limit in a vacuum, with ωB97M-V's solvation energy added: Hartree–Fock in quadruple zeta, MP2's correlation extrapolated from triple and quadruple zeta (both by PySCF), and Psi4's DLPNO-CCSD(T) less its local MP2 in triple zeta, with its normal cut-offs, but for a tight one on pairs and looser ones on triples. The bases are jun-cc-pV(n+d)Z for H, B to F and Al to Cl, cc-pwCVnZ for the d block, and aug-cc-pwCVnZ less its highest diffuse shell for the heavier p block, with core potentials from Cu on. The d block's outer cores and the heavier p block's d shells are correlated, and other cores are frozen. On 14 small reactions of ours, the local approximation was 0.014 eV (0.6% of their mean size) from canonical CCSD(T) on average, and at most 0.04 eV (3%), and bound every complex a little too weakly.", "charges_and_bond_orders": "Charges, Wiberg's bond orders (both in intrinsic atomic orbitals) and frontier levels are ωB97M-V's in SMD. Atoms are numbered by their lines in that point's own structure, and angles are in degrees.", "free_energies": "A free energy adds to each method's energy the zero-point and thermal terms of a rigid rotor and harmonic oscillator, with Grimme's free-rotor entropy for soft modes, at 1 mol/L. Each state is the lowest arrangement that was found for it, with no symmetry number or entropy of conformers, so values are for one bond. Changes of conformer and of hydrogen bonds, the moves of protons away from an intermediate's centre or within the reactants' and products' complexes, and a metal's uptake of water are all taken to be fast.", "barriers_and_rates": "The barrier is the largest rise in free energy along the path, from the separate reactants, their complex, or any intermediate that is reached before that rise's top. B3LYP-D4, with estimated thermal terms, judges which minima off the path are so reached. But where such a minimum seemed deep enough to raise the barrier, and its way in lay within about 30 kJ/mol of that top, ωB97M-V at 25 °C settles it for all methods. Every method's barrier is along the path that is lowest by ωB97M-V, which needn't be its own lowest. Rates are Eyring's, with no tunnelling or recrossing. The continuum is that of pure water at 25 °C at every temperature, which is a rough stand-in for a hot or concentrated bath, and its own entropy is counted in the energy. Bringing molecules together costs a gas's entropy here, so a barrier from the separate reactants probably grows too fast with temperature, by roughly 15 kJ/mol in 100 K, and these rates give no reliable activation energy."}, "known_errors": "These calculations missed their check against measurements, in every method. On 31 measured rates of molecules in water, ωB97M-V's barriers are 13 kJ/mol (17%) off on average, which is over a hundredfold in rate. It orders 49 of 53 clearly different pairs of molecules' rates rightly, but its differences are about as far off as the measured ones are large. Against 19 etch rates of Si, Ge and their compounds, each taken as one site's barrier, it's 27 kJ/mol (30%) off, and orders only 16 of 21 clear pairs rightly, so it doesn't predict selectivities. Its 22 activation energies are 30 kJ/mol (51%) too low on average. No molecule tested an oxidation, fluoride's attack on Si, or any bond of Si or Ge but Si–O, and nothing tested HfO₂, ZrO₂, a low-k film or any III–V compound but AlN. For Si–O bonds, ωB97M-V's barriers are 13 kJ/mol (19%) too high on average for four methylsiloxanes with H₃O⁺ and OH⁻, but 30 (30%) too low against six etch rates of silica. In our own tests, three new searches in place of the one, with an earlier and less thorough way of following them up, moved 102 barriers by 4 kJ/mol (6%) on average, 13 of them by over 10, and by at most 26. Converging and vibrating the structures again in a triple-zeta basis on every atom moved 21 smaller cases' barriers by 1.2 kJ/mol (1.4%) on average, and by at most 4. The forces leave out the grid's response. Adding it, on a finer grid, moved 34 structures' free energies by 0.3 kJ/mol on average (0.4% of a typical barrier), and by at most 3.", "separate_reactants": {"about": "The zero of every level is the cluster alone at 1 mol/L, and the etchant together with its waters at 1 mol/L, each in the continuum.", "cluster": {"centre": "Si6", "centre's_charge": 2.16, "centre's_neighbours": [{"atoms": "Si6–O5", "group": "O(Si), which leaves", "length_ang": 1.58, "bond_order": 0.79, "charge": -1.03, "hydrogen_bonds_accepted": 0}, {"atoms": "Si6–F7", "group": "F", "length_ang": 1.584, "bond_order": 0.66, "charge": -0.57, "hydrogen_bonds_accepted": 0, "angle_from_the_leaving_atom": 112}, {"atoms": "Si6–F8", "group": "F", "length_ang": 1.582, "bond_order": 0.67, "charge": -0.57, "hydrogen_bonds_accepted": 0, "angle_from_the_leaving_atom": 111}, {"atoms": "Si6–F9", "group": "F", "length_ang": 1.584, "bond_order": 0.66, "charge": -0.57, "hydrogen_bonds_accepted": 0, "angle_from_the_leaving_atom": 112}], "highest_filled_eV": -11.769, "lowest_empty_eV": 0.443, "imaginary_modes_counted_as_real_per_cm": ["36i"]}, "etchant_with_its_waters": {"molecules": "H₂PO₄⁻ + 3 H₂O", "highest_filled_eV": -10.132}}, "mechanism": "associative: the centre takes a new group, and the bond breaks afterwards", "lowest_path_found": [{"point": "the reactants' complex", "molecules": "Si₂H₃O₄F₃ + H₂PO₄⁻ + 3 H₂O", "free_energy_at_25_C_kJ_per_mol": {"ωB97M-V": -5.6, "PBE0-D3(BJ)": -10.5, "r²SCAN-D4": -14.2, "LC-ωPBE-D3(BJ)": -6.7, "ωB97M-V in C-PCM": -9.1}, "energy_without_thermal_terms_by_ωB97M-V_kJ_per_mol": -67.6, "centre": "Si6", "centre's_charge": 2.14, "centre's_neighbours": [{"atoms": "Si6–O5", "group": "O(Si), which leaves", "length_ang": 1.577, "bond_order": 0.81, "charge": -1.02, "hydrogen_bonds_accepted": 0}, {"atoms": "Si6–F7", "group": "F", "length_ang": 1.584, "bond_order": 0.66, "charge": -0.56, "hydrogen_bonds_accepted": 0, "angle_from_the_leaving_atom": 113}, {"atoms": "Si6–F8", "group": "F", "length_ang": 1.583, "bond_order": 0.66, "charge": -0.56, "hydrogen_bonds_accepted": 0, "angle_from_the_leaving_atom": 112}, {"atoms": "Si6–F9", "group": "F", "length_ang": 1.587, "bond_order": 0.66, "charge": -0.57, "hydrogen_bonds_accepted": 0, "angle_from_the_leaving_atom": 111}]}, {"point": "held point 1", "what": "No lower saddle was found for this part, in which Si6–O10 forms. In its place this is the structure relaxed with Si6–O10 held apart, from which DFT falls to the bonded side when it's let go.", "force_left_on_that_bond_eV_per_ang": 0.07, "free_energy_at_25_C_kJ_per_mol": {"ωB97M-V": 1.3, "PBE0-D3(BJ)": -2.9, "r²SCAN-D4": -8.2, "LC-ωPBE-D3(BJ)": 0.5, "ωB97M-V in C-PCM": -4.0}, "energy_without_thermal_terms_by_ωB97M-V_kJ_per_mol": -62.8, "centre": "Si6", "centre's_charge": 2.14, "centre's_neighbours": [{"atoms": "Si6–O5", "group": "O(Si), which leaves", "length_ang": 1.576, "bond_order": 0.8, "charge": -1.02, "hydrogen_bonds_accepted": 0}, {"atoms": "Si6–F7", "group": "F", "length_ang": 1.588, "bond_order": 0.66, "charge": -0.57, "hydrogen_bonds_accepted": 0, "angle_from_the_leaving_atom": 111}, {"atoms": "Si6–F8", "group": "F", "length_ang": 1.584, "bond_order": 0.66, "charge": -0.57, "hydrogen_bonds_accepted": 0, "angle_from_the_leaving_atom": 113}, {"atoms": "Si6–F9", "group": "F", "length_ang": 1.585, "bond_order": 0.66, "charge": -0.57, "hydrogen_bonds_accepted": 0, "angle_from_the_leaving_atom": 114}, {"atoms": "Si6–O10", "group": "O(P)", "length_ang": 3.368, "bond_order": 0, "charge": -1.06, "hydrogen_bonds_accepted": 1, "angle_from_the_leaving_atom": 77}]}, {"point": "intermediate 1", "what": "an adduct", "molecules": "Si₂H₅PO₈F₃⁻ + 3 H₂O", "free_energy_at_25_C_kJ_per_mol": {"ωB97M-V": -30.6, "PBE0-D3(BJ)": -28.6, "r²SCAN-D4": -32.8, "LC-ωPBE-D3(BJ)": -31.7, "ωB97M-V in C-PCM": -36.3}, "energy_without_thermal_terms_by_ωB97M-V_kJ_per_mol": -100.3, "centre": "Si6", "centre's_charge": 2.02, "centre's_neighbours": [{"atoms": "Si6–O5", "group": "O(Si), which leaves", "length_ang": 1.641, "bond_order": 0.7, "charge": -1.03, "hydrogen_bonds_accepted": 0}, {"atoms": "Si6–F7", "group": "F", "length_ang": 1.681, "bond_order": 0.54, "charge": -0.64, "hydrogen_bonds_accepted": 0, "angle_from_the_leaving_atom": 93}, {"atoms": "Si6–F8", "group": "F", "length_ang": 1.649, "bond_order": 0.57, "charge": -0.58, "hydrogen_bonds_accepted": 1, "angle_from_the_leaving_atom": 119}, {"atoms": "Si6–F9", "group": "F", "length_ang": 1.636, "bond_order": 0.6, "charge": -0.6, "hydrogen_bonds_accepted": 0, "angle_from_the_leaving_atom": 121}, {"atoms": "Si6–O10", "group": "O(P)", "length_ang": 1.781, "bond_order": 0.5, "charge": -0.99, "hydrogen_bonds_accepted": 0, "angle_from_the_leaving_atom": 93}]}, {"point": "saddle 1", "what": "Between the two ends of its descents, Si6–O15 forms.", "unstable_mode_per_cm": "80i", "that_mode_mostly_changes": ["Si6–O15"], "free_energy_at_25_C_kJ_per_mol": {"ωB97M-V": -6.7, "PBE0-D3(BJ)": -0.6, "r²SCAN-D4": -8.2, "LC-ωPBE-D3(BJ)": -6.5, "ωB97M-V in C-PCM": -14.2}, "energy_without_thermal_terms_by_ωB97M-V_kJ_per_mol": -79.5, "centre": "Si6", "centre's_charge": 2.0, "centre's_neighbours": [{"atoms": "Si6–O5", "group": "O(Si), which leaves", "length_ang": 1.673, "bond_order": 0.66, "charge": -1.03, "hydrogen_bonds_accepted": 0}, {"atoms": "Si6–F7", "group": "F", "length_ang": 1.628, "bond_order": 0.59, "charge": -0.61, "hydrogen_bonds_accepted": 0, "angle_from_the_leaving_atom": 106}, {"atoms": "Si6–F8", "group": "F", "length_ang": 1.671, "bond_order": 0.55, "charge": -0.63, "hydrogen_bonds_accepted": 0, "angle_from_the_leaving_atom": 90}, {"atoms": "Si6–F9", "group": "F", "length_ang": 1.677, "bond_order": 0.54, "charge": -0.59, "hydrogen_bonds_accepted": 1, "angle_from_the_leaving_atom": 153}, {"atoms": "Si6–O14", "group": "O(P)", "length_ang": 1.76, "bond_order": 0.52, "charge": -0.98, "hydrogen_bonds_accepted": 0, "angle_from_the_leaving_atom": 90}, {"atoms": "Si6–O15", "group": "OH₂", "length_ang": 2.799, "bond_order": 0.07, "charge": -0.72, "hydrogen_bonds_accepted": 1, "angle_from_the_leaving_atom": 78}]}, {"point": "intermediate 2", "what": "an adduct", "molecules": "Si₂H₇PO₉F₃⁻ + 2 H₂O", "free_energy_at_25_C_kJ_per_mol": {"ωB97M-V": -19.0, "PBE0-D3(BJ)": -10.3, "r²SCAN-D4": -18.3, "LC-ωPBE-D3(BJ)": -20.4, "ωB97M-V in C-PCM": -25.1}, "energy_without_thermal_terms_by_ωB97M-V_kJ_per_mol": -97.9, "centre": "Si6", "centre's_charge": 1.95, "centre's_neighbours": [{"atoms": "Si6–O5", "group": "O(Si), which leaves", "length_ang": 1.715, "bond_order": 0.58, "charge": -1.04, "hydrogen_bonds_accepted": 0}, {"atoms": "Si6–F7", "group": "F", "length_ang": 1.678, "bond_order": 0.53, "charge": -0.64, "hydrogen_bonds_accepted": 0, "angle_from_the_leaving_atom": 91}, {"atoms": "Si6–F8", "group": "F", "length_ang": 1.705, "bond_order": 0.5, "charge": -0.61, "hydrogen_bonds_accepted": 1, "angle_from_the_leaving_atom": 95}, {"atoms": "Si6–F9", "group": "F", "length_ang": 1.695, "bond_order": 0.52, "charge": -0.64, "hydrogen_bonds_accepted": 0, "angle_from_the_leaving_atom": 174}, {"atoms": "Si6–O14", "group": "O(P)", "length_ang": 1.808, "bond_order": 0.47, "charge": -0.98, "hydrogen_bonds_accepted": 0, "angle_from_the_leaving_atom": 90}, {"atoms": "Si6–O15", "group": "OH₂", "length_ang": 1.906, "bond_order": 0.39, "charge": -0.69, "hydrogen_bonds_accepted": 0, "angle_from_the_leaving_atom": 88}]}, {"point": "saddle 2", "what": "Between the two ends of its descents, H24 moves from O15 to O10.", "unstable_mode_per_cm": "552i", "that_mode_mostly_changes": ["O15–H24", "O10–H24"], "free_energy_at_25_C_kJ_per_mol": {"ωB97M-V": -13.0, "PBE0-D3(BJ)": -10.3, "r²SCAN-D4": -22.0, "LC-ωPBE-D3(BJ)": -19.1, "ωB97M-V in C-PCM": -18.7}, "energy_without_thermal_terms_by_ωB97M-V_kJ_per_mol": -80.4, "note": "By ωB97M-V, with the thermal terms, it lies under a neighbouring minimum, and so is no barrier from that side.", "centre": "Si6", "centre's_charge": 1.93, "centre's_neighbours": [{"atoms": "Si6–O5", "group": "O(Si), which leaves", "length_ang": 1.728, "bond_order": 0.57, "charge": -1.04, "hydrogen_bonds_accepted": 0}, {"atoms": "Si6–F7", "group": "F", "length_ang": 1.685, "bond_order": 0.52, "charge": -0.64, "hydrogen_bonds_accepted": 0, "angle_from_the_leaving_atom": 92}, {"atoms": "Si6–F8", "group": "F", "length_ang": 1.681, "bond_order": 0.53, "charge": -0.64, "hydrogen_bonds_accepted": 0, "angle_from_the_leaving_atom": 92}, {"atoms": "Si6–F9", "group": "F", "length_ang": 1.734, "bond_order": 0.48, "charge": -0.61, "hydrogen_bonds_accepted": 1, "angle_from_the_leaving_atom": 178}, {"atoms": "Si6–O14", "group": "O(P)", "length_ang": 1.857, "bond_order": 0.44, "charge": -0.97, "hydrogen_bonds_accepted": 0, "angle_from_the_leaving_atom": 90}, {"atoms": "Si6–O15", "group": "OH", "length_ang": 1.844, "bond_order": 0.46, "charge": -0.79, "hydrogen_bonds_accepted": 2, "angle_from_the_leaving_atom": 92}], "other_changing_bonds": [{"atoms": "O10–H24", "length_ang": 1.144, "bond_order": 0.48}, {"atoms": "O15–H24", "length_ang": 1.289, "bond_order": 0.35}]}, {"point": "intermediate 3", "what": "an adduct", "molecules": "Si₂H₇PO₉F₃⁻ + 2 H₂O", "free_energy_at_25_C_kJ_per_mol": {"ωB97M-V": -9.1, "PBE0-D3(BJ)": -5.0, "r²SCAN-D4": -15.9, "LC-ωPBE-D3(BJ)": -14.1, "ωB97M-V in C-PCM": -15.9}, "energy_without_thermal_terms_by_ωB97M-V_kJ_per_mol": -81.7, "centre": "Si6", "centre's_charge": 1.93, "centre's_neighbours": [{"atoms": "Si6–O5", "group": "O(Si), which leaves", "length_ang": 1.734, "bond_order": 0.56, "charge": -1.04, "hydrogen_bonds_accepted": 0}, {"atoms": "Si6–F7", "group": "F", "length_ang": 1.687, "bond_order": 0.52, "charge": -0.64, "hydrogen_bonds_accepted": 0, "angle_from_the_leaving_atom": 93}, {"atoms": "Si6–F8", "group": "F", "length_ang": 1.686, "bond_order": 0.52, "charge": -0.64, "hydrogen_bonds_accepted": 0, "angle_from_the_leaving_atom": 91}, {"atoms": "Si6–F9", "group": "F", "length_ang": 1.738, "bond_order": 0.47, "charge": -0.61, "hydrogen_bonds_accepted": 1, "angle_from_the_leaving_atom": 177}, {"atoms": "Si6–O14", "group": "O(P)", "length_ang": 1.877, "bond_order": 0.42, "charge": -0.97, "hydrogen_bonds_accepted": 0, "angle_from_the_leaving_atom": 89}, {"atoms": "Si6–O15", "group": "OH", "length_ang": 1.809, "bond_order": 0.5, "charge": -0.84, "hydrogen_bonds_accepted": 2, "angle_from_the_leaving_atom": 92}]}, {"point": "saddle 3", "what": "Between the two ends of its descents, H25 moves from O16 to O5.", "unstable_mode_per_cm": "503i", "that_mode_mostly_changes": ["O5–H25", "O16–H25"], "free_energy_at_25_C_kJ_per_mol": {"ωB97M-V": 3.3, "PBE0-D3(BJ)": 7.8, "r²SCAN-D4": -5.5, "LC-ωPBE-D3(BJ)": -3.0, "ωB97M-V in C-PCM": 4.6}, "energy_without_thermal_terms_by_ωB97M-V_kJ_per_mol": -68.3, "centre": "Si6", "centre's_charge": 1.94, "centre's_neighbours": [{"atoms": "Si6–O5", "group": "O(Si), which leaves", "length_ang": 1.861, "bond_order": 0.43, "charge": -0.94, "hydrogen_bonds_accepted": 1}, {"atoms": "Si6–F7", "group": "F", "length_ang": 1.691, "bond_order": 0.52, "charge": -0.64, "hydrogen_bonds_accepted": 0, "angle_from_the_leaving_atom": 89}, {"atoms": "Si6–F8", "group": "F", "length_ang": 1.706, "bond_order": 0.49, "charge": -0.62, "hydrogen_bonds_accepted": 0, "angle_from_the_leaving_atom": 87}, {"atoms": "Si6–F9", "group": "F", "length_ang": 1.688, "bond_order": 0.52, "charge": -0.65, "hydrogen_bonds_accepted": 0, "angle_from_the_leaving_atom": 177}, {"atoms": "Si6–O14", "group": "O(P)", "length_ang": 1.819, "bond_order": 0.47, "charge": -0.98, "hydrogen_bonds_accepted": 0, "angle_from_the_leaving_atom": 89}, {"atoms": "Si6–O15", "group": "OH", "length_ang": 1.753, "bond_order": 0.56, "charge": -0.88, "hydrogen_bonds_accepted": 1, "angle_from_the_leaving_atom": 90}], "other_changing_bonds": [{"atoms": "O5–H25", "length_ang": 1.25, "bond_order": 0.37}, {"atoms": "O16–H25", "length_ang": 1.173, "bond_order": 0.45}]}, {"point": "intermediate 4", "what": "an adduct", "molecules": "Si₂H₇PO₉F₃⁻ + 2 H₂O", "free_energy_at_25_C_kJ_per_mol": {"ωB97M-V": -7.9, "PBE0-D3(BJ)": -1.3, "r²SCAN-D4": -10.7, "LC-ωPBE-D3(BJ)": -11.6, "ωB97M-V in C-PCM": -14.0}, "energy_without_thermal_terms_by_ωB97M-V_kJ_per_mol": -77.6, "centre": "Si6", "centre's_charge": 1.94, "centre's_neighbours": [{"atoms": "Si6–O5", "group": "OH(Si), which leaves", "length_ang": 1.93, "bond_order": 0.36, "charge": -0.85, "hydrogen_bonds_accepted": 0}, {"atoms": "Si6–F7", "group": "F", "length_ang": 1.68, "bond_order": 0.53, "charge": -0.64, "hydrogen_bonds_accepted": 0, "angle_from_the_leaving_atom": 88}, {"atoms": "Si6–F8", "group": "F", "length_ang": 1.7, "bond_order": 0.5, "charge": -0.61, "hydrogen_bonds_accepted": 1, "angle_from_the_leaving_atom": 87}, {"atoms": "Si6–F9", "group": "F", "length_ang": 1.698, "bond_order": 0.51, "charge": -0.6, "hydrogen_bonds_accepted": 1, "angle_from_the_leaving_atom": 178}, {"atoms": "Si6–O14", "group": "O(P)", "length_ang": 1.776, "bond_order": 0.5, "charge": -0.98, "hydrogen_bonds_accepted": 0, "angle_from_the_leaving_atom": 86}, {"atoms": "Si6–O15", "group": "OH", "length_ang": 1.74, "bond_order": 0.57, "charge": -0.88, "hydrogen_bonds_accepted": 1, "angle_from_the_leaving_atom": 88}], "imaginary_modes_counted_as_real_per_cm": ["92i"]}, {"point": "saddle 4", "what": "Between the two ends of its descents, Si6–O5 breaks.", "unstable_mode_per_cm": "34i", "that_mode_mostly_changes": ["O5–Si6"], "free_energy_at_25_C_kJ_per_mol": {"ωB97M-V": 4.6, "PBE0-D3(BJ)": 12.9, "r²SCAN-D4": 3.5, "LC-ωPBE-D3(BJ)": 5.2, "ωB97M-V in C-PCM": -1.1}, "energy_without_thermal_terms_by_ωB97M-V_kJ_per_mol": -68.0, "centre": "Si6", "centre's_charge": 1.98, "centre's_neighbours": [{"atoms": "Si6–O5", "group": "OH(Si), which leaves", "length_ang": 2.482, "bond_order": 0.14, "charge": -0.89, "hydrogen_bonds_accepted": 0}, {"atoms": "Si6–F7", "group": "F", "length_ang": 1.676, "bond_order": 0.54, "charge": -0.61, "hydrogen_bonds_accepted": 1, "angle_from_the_leaving_atom": 79}, {"atoms": "Si6–F8", "group": "F", "length_ang": 1.642, "bond_order": 0.57, "charge": -0.62, "hydrogen_bonds_accepted": 0, "angle_from_the_leaving_atom": 176}, {"atoms": "Si6–F9", "group": "F", "length_ang": 1.674, "bond_order": 0.55, "charge": -0.63, "hydrogen_bonds_accepted": 0, "angle_from_the_leaving_atom": 82}, {"atoms": "Si6–O14", "group": "O(P)", "length_ang": 1.746, "bond_order": 0.53, "charge": -0.98, "hydrogen_bonds_accepted": 0, "angle_from_the_leaving_atom": 85}, {"atoms": "Si6–O15", "group": "OH", "length_ang": 1.706, "bond_order": 0.63, "charge": -0.88, "hydrogen_bonds_accepted": 1, "angle_from_the_leaving_atom": 81}]}, {"point": "the products' complex", "molecules": "SiH₃PO₅F₃⁻ + SiH₄O₄ + 2 H₂O", "free_energy_at_25_C_kJ_per_mol": {"ωB97M-V": -20.2, "PBE0-D3(BJ)": -19.4, "r²SCAN-D4": -23.8, "LC-ωPBE-D3(BJ)": -23.1, "ωB97M-V in C-PCM": -26.3}, "energy_without_thermal_terms_by_ωB97M-V_kJ_per_mol": -90.3, "centre": "Si6", "centre's_charge": 2.02, "centre's_neighbours": [{"atoms": "Si6–O5", "group": "OH(Si), which leaves", "length_ang": 3.891, "bond_order": 0, "charge": -0.94, "hydrogen_bonds_accepted": 0}, {"atoms": "Si6–F7", "group": "F", "length_ang": 1.634, "bond_order": 0.59, "charge": -0.6, "hydrogen_bonds_accepted": 0}, {"atoms": "Si6–F8", "group": "F", "length_ang": 1.631, "bond_order": 0.6, "charge": -0.6, "hydrogen_bonds_accepted": 0}, {"atoms": "Si6–F9", "group": "F", "length_ang": 1.689, "bond_order": 0.53, "charge": -0.64, "hydrogen_bonds_accepted": 0}, {"atoms": "Si6–O14", "group": "O(P)", "length_ang": 1.768, "bond_order": 0.51, "charge": -0.98, "hydrogen_bonds_accepted": 0}, {"atoms": "Si6–O15", "group": "OH", "length_ang": 1.666, "bond_order": 0.69, "charge": -0.87, "hydrogen_bonds_accepted": 1}]}], "barrier": {"at_25_C_kJ_per_mol": {"ωB97M-V": 35.1, "PBE0-D3(BJ)": 41.5, "r²SCAN-D4": 36.3, "LC-ωPBE-D3(BJ)": 36.9, "ωB97M-V in C-PCM": 40.9}, "range_over_the_methods_kJ_per_mol": 6.4, "that_range_as_percent_of_ωB97M-V's_barrier": 18, "by_ωB97M-V_it_runs": "from intermediate 1 to saddle 4", "its_parts_by_ωB97M-V_kJ_per_mol": {"energy_in_a_vacuum": -24.4, "the_continuum": 56.8, "zero_point_energy": -0.4, "thermal_enthalpy": -2.2, "minus_T_times_entropy": 5.4}, "the_same_rise_by_the_structures'_B3LYP-D4_kJ_per_mol": 43.2}, "rates": [{"celsius": 25, "barrier_by_ωB97M-V_kJ_per_mol": 35.1, "log10_of_the_rate_per_second_with_1_mol_per_L_of_etchant": {"ωB97M-V": 6.6, "PBE0-D3(BJ)": 5.5, "r²SCAN-D4": 6.4, "LC-ωPBE-D3(BJ)": 6.3, "ωB97M-V in C-PCM": 5.6}, "log10_of_the_dilute_rate_constant_from_the_separate_reactants_by_ωB97M-V_L_per_mol_s": "so high that the reactants' meeting would limit it"}, {"celsius": 80, "barrier_by_ωB97M-V_kJ_per_mol": 35.9, "log10_of_the_rate_per_second_with_1_mol_per_L_of_etchant": {"ωB97M-V": 7.6, "PBE0-D3(BJ)": 6.6, "r²SCAN-D4": 7.4, "LC-ωPBE-D3(BJ)": 7.3, "ωB97M-V in C-PCM": 6.5}}, {"celsius": 160, "barrier_by_ωB97M-V_kJ_per_mol": 38.7, "log10_of_the_rate_per_second_with_1_mol_per_L_of_etchant": {"ωB97M-V": 8.3, "PBE0-D3(BJ)": 7.7, "r²SCAN-D4": 8.3, "LC-ωPBE-D3(BJ)": 8.3, "ωB97M-V in C-PCM": 7.4}}], "net_reaction": {"about": "That bond's reaction with the neutral reagent, between separate molecules in the continuum with no explicit water, each at 1 mol/L but for water, which is pure. Against eight measured equilibria, ωB97M-V's net reactions are 28 kJ/mol (109%) too favourable for the four in which HF replaces a borate's OH, and 6 (47%) off on average for the rest.", "smiles": "O=P(O)(O)O + O[Si](O)(O)O[Si](F)(F)F >> O=P(O)(O)O[Si](F)(F)F + O[Si](O)(O)O", "free_energy_at_25_C_kJ_per_mol": {"ωB97M-V": 23.7, "PBE0-D3(BJ)": 23.8, "r²SCAN-D4": 23.9, "LC-ωPBE-D3(BJ)": 24.0, "CCSD(T)": 24.0, "ωB97M-V in C-PCM": 25.8}, "energy_without_thermal_terms_by_ωB97M-V_kJ_per_mol": 24.8}, "other_saddles_or_held_points": {"about": "These are the structures' own B3LYP-D4 energies, with no thermal terms, above the reactants' complex. None is on the paths above.", "list": [{"between": ["intermediate 2", "an adduct"], "is_a_saddle": true, "energy_kJ_per_mol": 7.9, "changing_bonds_ang": ["O–H 1.20", "O–H 1.57", "O–H 1.02", "O–H 1.22"]}, {"between": ["the products' complex", "an adduct"], "is_a_saddle": true, "energy_kJ_per_mol": 16.5, "changing_bonds_ang": ["O–Si 2.93"]}, {"between": ["the products' complex", "an adduct"], "is_a_saddle": true, "energy_kJ_per_mol": 25.9, "changing_bonds_ang": ["O–Si 2.38"]}, {"between": ["the products' complex", "intermediate 1"], "is_a_saddle": true, "energy_kJ_per_mol": 48.0, "changing_bonds_ang": ["O–Si 2.97", "O–H 6.15"]}]}, "starts_in_the_search": 10402, "series": ["Si–OSi(OH)₃, with OH or F on the centre, in which what changes is the number of F groups on the centre", "SiF–OSi(OH)₃, with F or OSi(OH)₃ on the centre, in which what changes is the number of OSi(OH)₃ groups on the centre", "SiF₃ bound to another Si through O, in which what changes is the group that leaves", "SiF₃ bound to a glass's dopant through O, in which what changes is the group that leaves", "MF₃–OM(OH)₃, in which what changes is the element M", "MF₃–OSi(OH)₃, in which what changes is the element M", "SiF₃–OSi(OH)₃ with each etchant"], "structures_ang": {"the separate cluster": ["O -0.281 1.280 1.276", "Si -0.908 -0.029 0.536", "O -2.305 0.234 -0.246", "O -1.263 -1.268 1.523", "O 0.275 -0.456 -0.522", "Si 1.671 -0.263 -1.237", "F 1.926 1.240 -1.670", "F 1.758 -1.148 -2.545", "F 2.882 -0.685 -0.307", "H -0.795 1.749 1.951", "H -2.367 0.950 -0.896", "H -0.592 -1.604 2.136"], "the reactants' complex": ["O -1.143 -2.996 1.625", "Si 0.361 -2.977 1.024", "O 1.055 -4.442 1.178", "O 1.302 -1.817 1.663", "O 0.282 -2.734 -0.613", "Si 0.726 -1.997 -1.933", "F 1.575 -0.687 -1.663", "F -0.512 -1.586 -2.831", "F 1.631 -2.933 -2.839", "O 0.156 0.524 1.249", "P -1.345 0.495 1.024", "O -1.971 1.907 1.403", "O -1.642 0.268 -0.526", "O -2.114 -0.558 1.770", "O -0.554 4.016 0.672", "O 1.448 2.370 -0.197", "O -0.351 1.880 -2.189", "H -1.584 -2.097 1.719", "H 1.078 -4.866 2.049", "H 0.942 -0.886 1.566", "H -1.440 2.713 1.109", "H -1.155 0.877 -1.161", "H 0.264 3.587 0.324", "H -0.954 4.457 -0.094", "H 1.104 1.632 0.375", "H 2.413 2.372 -0.116", "H -0.007 1.389 -2.951", "H 0.437 2.092 -1.636"], "held point 1": ["O 2.203 -2.471 1.544", "Si 1.350 -1.362 0.709", "O 1.253 -0.040 1.644", "O -0.074 -1.998 0.281", "O 2.189 -0.940 -0.655", "Si 2.341 -0.740 -2.211", "F 3.506 -1.659 -2.779", "F 2.740 0.742 -2.598", "F 1.041 -1.127 -3.031", "O -0.130 1.412 -1.433", "P -1.532 1.080 -1.012", "O -1.955 1.947 0.256", "O -2.577 1.579 -2.128", "O -1.854 -0.377 -0.778", "O 1.595 2.240 0.411", "O -1.295 0.786 2.512", "O -3.120 -1.068 1.569", "H 2.208 -3.391 1.242", "H 1.455 0.854 1.219", "H -0.749 -1.398 -0.155", "H -1.669 1.551 1.144", "H -2.381 2.463 -2.482", "H 0.972 2.006 -0.334", "H 2.469 2.323 0.001", "H -0.400 0.432 2.318", "H -1.907 0.027 2.364", "H -2.931 -2.009 1.703", "H -2.749 -0.861 0.677"], "intermediate 1": ["O 1.387 -3.539 2.426", "Si 0.642 -2.282 1.687", "O 1.225 -0.922 2.371", "O -0.942 -2.549 1.961", "O 0.965 -2.318 0.084", "Si 0.704 -1.488 -1.308", "F 1.722 -2.495 -2.189", "F 1.688 -0.220 -1.684", "F -0.532 -1.897 -2.300", "O -0.351 -0.298 -0.506", "P -1.857 -0.096 -0.222", "O -1.902 1.000 0.913", "O -2.538 0.551 -1.483", "O -2.587 -1.337 0.166", "O 0.502 1.635 1.681", "O 1.144 2.379 -0.850", "O -1.257 2.703 -2.202", "H 2.347 -3.497 2.545", "H 0.963 -0.021 2.065", "H -1.606 -2.174 1.329", "H -1.000 1.283 1.273", "H -2.067 1.392 -1.807", "H 0.850 2.005 0.830", "H 0.633 2.316 2.359", "H 1.431 1.506 -1.188", "H 1.869 2.991 -1.052", "H -1.053 2.723 -3.150", "H -0.380 2.649 -1.749"], "saddle 1": ["O 1.558 1.518 1.416", "Si 0.473 0.678 2.315", "O 0.475 1.340 3.813", "O 0.938 -0.885 2.454", "O -0.999 0.873 1.665", "Si -1.946 0.457 0.349", "F -3.093 -0.540 0.932", "F -2.798 1.884 0.515", "F -2.339 0.517 -1.280", "O 0.700 -0.240 -1.990", "P 0.311 -1.369 -0.960", "O -0.250 -2.547 -1.831", "O 1.470 -1.851 -0.147", "O -0.814 -0.826 -0.062", "O 0.079 1.987 -0.833", "O -2.479 -1.742 -2.942", "O 3.445 0.024 0.259", "H 0.698 2.093 -0.075", "H -0.288 1.181 4.389", "H 1.126 -1.361 1.613", "H -1.101 -2.304 -2.327", "H 2.841 -0.732 0.065", "H -0.022 2.854 -1.254", "H 0.526 0.697 -1.650", "H -2.382 -1.496 -3.875", "H -2.572 -0.893 -2.464", "H 4.112 -0.331 0.867", "H 2.333 1.014 1.037"], "intermediate 2": ["O 1.618 -2.129 -2.956", "Si 0.750 -1.380 -1.779", "O -0.334 -0.365 -2.450", "O -0.156 -2.602 -1.110", "O 1.732 -0.664 -0.731", "Si 1.688 -0.027 0.860", "F 3.356 0.158 0.877", "F 1.752 -1.552 1.618", "F 1.597 0.753 2.363", "O -1.981 -1.728 0.605", "P -1.277 -0.713 1.596", "O -2.300 0.219 2.139", "O -0.652 -1.573 2.782", "O -0.119 -0.076 0.824", "O 1.552 1.713 0.092", "O -2.702 2.314 0.412", "O -0.632 2.072 -1.278", "H 2.335 -1.636 -3.381", "H -0.489 0.516 -2.028", "H 0.315 -3.370 -0.752", "H -1.347 -2.150 -0.046", "H 0.275 -1.837 2.583", "H 1.612 2.419 0.758", "H 0.709 1.894 -0.443", "H -2.651 3.139 0.919", "H -2.596 1.593 1.081", "H -0.644 2.825 -1.889", "H -1.413 2.190 -0.665"], "saddle 2": ["O 1.466 1.449 1.469", "Si 0.362 0.702 2.459", "O 0.384 1.382 3.951", "O 0.881 -0.818 2.799", "O -1.077 0.792 1.764", "Si -1.716 0.598 0.170", "F -2.713 1.947 0.329", "F -2.894 -0.474 0.710", "F -2.302 0.378 -1.447", "O 0.852 0.106 -1.917", "P 0.475 -1.186 -1.165", "O -0.044 -2.295 -2.126", "O 1.728 -1.853 -0.535", "O -0.564 -0.832 -0.100", "O -0.388 1.654 -0.552", "O -2.473 -1.885 -2.842", "O 3.383 -0.262 0.562", "H 1.024 1.777 0.652", "H 0.141 2.316 4.028", "H 0.885 -1.447 2.062", "H -1.006 -2.171 -2.468", "H 2.417 -1.211 -0.102", "H -0.729 2.464 -0.961", "H 0.313 0.961 -1.382", "H -2.570 -1.687 -3.787", "H -2.577 -1.022 -2.379", "H 3.954 0.166 -0.094", "H 2.786 0.451 0.903"], "intermediate 3": ["O 1.440 1.440 1.457", "Si 0.350 0.696 2.464", "O 0.385 1.380 3.953", "O 0.871 -0.824 2.808", "O -1.095 0.780 1.777", "Si -1.700 0.629 0.159", "F -2.728 1.955 0.329", "F -2.875 -0.472 0.662", "F -2.269 0.406 -1.468", "O 0.873 0.089 -1.965", "P 0.486 -1.198 -1.172", "O -0.046 -2.295 -2.132", "O 1.755 -1.847 -0.570", "O -0.529 -0.814 -0.107", "O -0.386 1.674 -0.514", "O -2.480 -1.891 -2.791", "O 3.360 -0.253 0.561", "H 0.971 1.740 0.638", "H 0.131 2.311 4.032", "H 0.866 -1.455 2.073", "H -1.022 -2.173 -2.451", "H 2.435 -1.199 -0.116", "H -0.719 2.515 -0.859", "H 0.410 0.904 -1.495", "H -2.598 -1.722 -3.739", "H -2.573 -1.013 -2.351", "H 3.935 0.187 -0.085", "H 2.751 0.451 0.903"], "saddle 3": ["O -2.764 -0.578 2.114", "Si -1.164 -0.446 1.793", "O -0.404 -1.618 2.650", "O -0.581 0.982 2.312", "O -0.827 -0.667 0.194", "Si -1.588 0.177 -1.280", "F -2.582 -1.172 -1.509", "F -2.711 0.866 -0.196", "F -2.313 1.008 -2.558", "O 1.442 1.735 0.676", "P 0.988 1.809 -0.749", "O 1.735 0.781 -1.677", "O 1.372 3.263 -1.265", "O -0.515 1.615 -0.979", "O -0.335 -0.492 -2.307", "O 1.132 -2.054 -0.121", "O 2.774 -0.588 1.227", "H -3.318 -0.087 1.482", "H -0.691 -2.536 2.532", "H 0.180 1.344 1.790", "H 1.403 -2.050 -1.054", "H 1.117 3.448 -2.186", "H 1.032 0.123 -2.048", "H -0.423 -1.438 -2.486", "H 0.165 -1.396 -0.024", "H 1.849 -1.538 0.395", "H 2.340 0.292 1.099", "H 2.688 -0.783 2.174"], "intermediate 4": ["O 1.109 0.103 2.701", "Si -0.294 -0.628 2.378", "O -1.595 0.340 2.522", "O -0.319 -1.874 3.430", "O -0.363 -1.260 0.823", "Si -0.839 -0.399 -0.836", "F -1.542 -1.849 -1.311", "F -2.286 0.056 -0.067", "F -1.311 0.395 -2.261", "O 1.818 2.118 1.105", "P 1.175 1.914 -0.225", "O 2.117 1.193 -1.266", "O 0.809 3.317 -0.837", "O -0.114 1.067 -0.144", "O 0.707 -0.884 -1.468", "O 0.705 -3.571 0.482", "O -0.694 2.966 -2.951", "H 1.398 0.882 2.150", "H -2.108 0.448 1.696", "H -1.114 -2.426 3.479", "H 1.370 -3.526 -0.225", "H 0.239 3.259 -1.674", "H 1.708 0.282 -1.496", "H 0.654 -1.452 -2.248", "H 0.075 -2.174 0.682", "H 1.193 -3.865 1.268", "H -1.006 2.054 -2.764", "H -1.493 3.516 -2.944"], "saddle 4": ["O 0.348 -2.055 -0.848", "Si 1.254 -1.527 0.414", "O 2.514 -2.538 0.681", "O 0.463 -1.542 1.835", "O 1.700 -0.006 -0.013", "Si 0.304 1.451 -1.458", "F 0.536 2.449 -0.131", "F -0.581 2.497 -2.363", "F 1.811 1.920 -2.017", "O -3.100 -0.135 0.430", "P -1.885 0.834 0.652", "O -2.540 2.278 0.723", "O -1.143 0.603 1.920", "O -1.039 0.703 -0.631", "O 0.332 0.060 -2.445", "O -2.343 -2.479 -0.350", "O 2.551 1.835 1.715", "H 0.263 -1.360 -1.564", "H 3.047 -2.822 -0.076", "H -0.163 -0.782 1.969", "H -3.037 2.551 -0.067", "H 2.098 0.589 0.680", "H 1.100 0.034 -3.034", "H -2.833 -1.079 0.139", "H -1.372 -2.398 -0.515", "H -2.428 -3.144 0.351", "H 2.298 1.657 2.635", "H 1.846 2.410 1.367"], "the products' complex": ["O 0.936 -2.401 1.782", "Si 1.715 -1.403 0.755", "O 0.977 -1.496 -0.707", "O 3.251 -1.935 0.557", "O 1.763 0.140 1.290", "Si 0.733 2.150 -1.878", "F 1.008 2.955 -0.483", "F -0.300 2.871 -2.915", "F 2.033 2.953 -2.597", "O -2.629 0.244 -0.122", "P -1.501 1.303 0.123", "O -2.272 2.687 0.226", "O -0.759 1.103 1.404", "O -0.629 1.295 -1.141", "O 1.391 0.661 -2.230", "O -1.697 -2.063 -0.765", "O -1.272 -1.222 2.796", "H 0.096 -2.051 2.186", "H 1.116 -0.726 -1.321", "H 3.834 -1.976 1.330", "H -2.767 2.946 -0.571", "H 0.883 0.589 1.371", "H 2.249 0.690 -2.680", "H -2.290 -0.695 -0.362", "H -0.716 -1.928 -0.757", "H -1.869 -2.732 -0.085", "H -1.193 -0.351 2.339", "H -2.092 -1.609 2.455"]}, "run_times": ["search by a learned potential (OrbMol-v2) plus a model of solvation (28 atoms): 861 s on 32 vCPUs (AMD EPYC).", "convergence of saddles, with the descents to their ends, by B3LYP-D4 in C-PCM water, in PySCF, 9 runs (28 atoms): 502 to 5,365 s each on 16 vCPUs (AMD EPYC, Intel Xeon).", "relaxation of the lowest candidates by B3LYP-D4 in C-PCM water, in PySCF, 7 runs (28 atoms): 237 to 804 s each on 16 vCPUs (AMD EPYC, Intel Xeon).", "vibrations by B3LYP-D4 in C-PCM water, in PySCF, 11 runs (28 atoms): 703 to 1,573 s each on 32 vCPUs (AMD EPYC).", "def2-TZVPD single points in PySCF, in four functionals in SMD water, and in ωB97M-V also in C-PCM and a vacuum, 14 runs (28 atoms): 871 to 1,544 s each on 8 vCPUs (AMD EPYC, Intel Xeon).", "search by a learned potential (OrbMol-v2) plus a model of solvation, 3 runs (11 to 16 atoms): 78 to 438 s each on 16 vCPUs (AMD EPYC, Intel Xeon).", "relaxation of the lowest candidates by B3LYP-D4 in C-PCM water, in PySCF, 5 runs (8 to 16 atoms): 57 to 437 s each on 4 vCPUs (AMD EPYC).", "vibrations by B3LYP-D4 in C-PCM water, in PySCF, 3 runs (11 to 16 atoms): 85 to 207 s each on 16 vCPUs (AMD EPYC).", "search by a learned potential (OrbMol-v2) plus a model of solvation, 2 runs (8 to 9 atoms): 161 to 208 s each on 4 vCPUs (AMD EPYC).", "vibrations by B3LYP-D4 in C-PCM water, in PySCF, 2 runs (8 to 9 atoms): 62 to 79 s each on 4 vCPUs (AMD EPYC).", "def2-TZVPD single points in PySCF, in four functionals in SMD water, and in ωB97M-V also in C-PCM and a vacuum, 5 runs (8 to 16 atoms): 118 to 262 s each on 4 vCPUs (AMD EPYC, Intel Xeon)."]}